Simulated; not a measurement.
{"formula": "Pa2Am4O11", "space_group": "C2", "property": "magnetic ordering temperature, exchange couplings and magnons", "method": {"name": "r²SCAN fit to collinear orders' energies, with a classical Monte Carlo", "program": "The DFT code and UppASD 6.0.2", "known_error": "Our tests had too few crystals with such spins to give its error."}, "notes": ["These values belong to the calculated collinear order, which may well not be the real one, and another order would have others.", "The couplings are from the energies of collinear orders, with the relaxed crystal held. 26 runs were made, in cells of up to 34 atoms. The k-meshes have 36 to 72 points.", "The Curie–Weiss temperature is much rougher than an ordering temperature, and can have the wrong sign where couplings compete.", "With the same couplings, quantum spins S would have mean-field and Curie–Weiss temperatures (S + 1)/S times as large as these classical ones.", "An element's sites are numbered as they come in the structure.", "The remaining notes are on the crystal's structure and ground state.", "Nearly all the compounds of Am from which the hull is built are copies of like elements' compounds, so a missing competing phase is likelier than usual.", "Few compounds of Pa have been made, so a missing competing phase is likelier than usual.", "A partly filled 5f shell has several states in r²SCAN, and a calculation can end in one that is up to 0.1 eV per atom above the lowest, with another gap and another ranking of the magnetic orders. In our tests against measurement, r²SCAN bound trivalent americium too weakly, by about 0.8 eV for each Am atom, and tetravalent by 0.4. So it can make americium divalent where it really isn't.", "The ground state's moments on americium are the spins alone, without the orbital moments that spin–orbit coupling brings. In trivalent americium, the usual kind, the orbital moment cancels the spin, so americium may really have no moment.", "r²SCAN puts the filled 5f levels of americium too high and the empty ones too low, so the real gap may be much wider than r²SCAN's, as it was by 1.5 to 2 eV in our tests of three dioxides.", "The ground state's two gaps alone don't show whether spin–orbit coupling has inverted the bands.", "With spin–orbit coupling a gap in r²SCAN is usually too narrow, unless the bands are inverted, so it needn't be nearer the real one than the gap without.", "r²SCAN can choose the wrong magnetic order, or give one to a crystal that really has none."], "caution": "The crystal's structure or ground state is in some doubt; see the notes after the results.", "structure": {"cell": {"a": 12.225, "b": 5.472, "c": 7.677, "beta": 108.04}, "sites": [["Pa", "4c", 0.1664, 0, 0.0851], ["Am", "4c", 0.0004, 0.5101, 0.241], ["Am", "4c", 0.1744, 0.978, 0.5867], ["O", "2a", 0, 0.2313, 0], ["O", "2a", 0, 0.7655, 0], ["O", "2b", 0, 0.7408, 0.5], ["O", "4c", 0.1617, 0.2441, 0.8316], ["O", "4c", 0.1612, 0.236, 0.33], ["O", "4c", 0.169, 0.7543, 0.3166], ["O", "4c", 0.1765, 0.744, 0.8529]], "relaxed_in": "r²SCAN", "starting_structure": "a guess, made by putting other elements into another crystal's structure, with its cell estimated from like compounds, by learned potentials and a fit to DFT's volumes"}, "values": {"curie_temperature_K": null}, "ground_state": {"method": "r²SCAN", "program": "dft", "energy_above_hull_meV_per_atom": 37, "magnetic_order": "ferromagnetic", "kind_of_order_is_decided_in_this_method": false}, "notes_on_the_results": {"notes": ["Because of the f moments of Am, none of the figures below is given as a value.", "They are fitted to E = −Σ J e·e over pairs of unit vectors, so a positive J favours parallel spins. There are 16 couplings, out to 6.6 Å, which take in those of longer bonds. Of the couplings, 4 are too small to tell from none, and taken as none. The fit misses the energies by 0.10 meV per spin, where those energies span 10 meV per spin. The spins are Am1 6.0 and Am2 6.0 μB, by the orders' net moments. Spin–orbit coupling is left out, and the functional describes the f moments of Am badly, so what follows may be far from the truth. One of the orders lies 0.33 meV per spin below the calculated order.", "The chief couplings in meV, each with the first atom's number of such neighbours: Am1–Am1 −0.39 (1 at 3.70 Å), +3.73 (1 at 3.98 Å); Am2–Am2 +0.32 (2 at 3.77 Å), +1.77 (1 at 4.05 Å); Am1–Am2 +0.37 (1 at 3.79 Å), +2.55 (1 at 3.82 Å), +1.72 (1 at 3.82 Å), +2.61 (1 at 4.07 Å), +2.19 (1 at 4.07 Å), +0.17 (1 at 5.36 Å), +0.35 (1 at 6.56 Å), +0.22 (1 at 6.56 Å).", "All of one atom's couplings add up to: Am1 +13.5, Am2 +12.6 meV.", "In the model this order is stable against every small turn, so no spiral, canting or other order lies lower.", "In a classical Monte Carlo (UppASD) it orders at 27 K, against 51 K in mean field. The Curie–Weiss temperature is +50 K for these classical spins.", "Magnons, by UppASD's linear spin-wave theory without anisotropy: their band is 6.8 meV wide, and the stiffness D of ħω = Dq² is 6.4 meV Å², the geometric mean of three principal values that run from 4.3 to 12. That is an exchange stiffness A of 0.25 pJ/m.", "The remaining notes are on the crystal's structure and ground state.", "The magnetic order is undecided, since the lowest states are too close to rank with confidence."]}, "run_times": {"this_property": ["r²SCAN single point, 26 runs (spin-polarised): from 65 s (17 atoms, 72 k-points) to 5.2 min (34 atoms, 48 k-points) on 16 vCPUs, summing to 64 min.", "UppASD, classical Heisenberg Monte Carlo temperature scan with the model's ground state and spin waves (4 spins and 21 couplings per cell, supercells of some thousands of spins): 25 s on 16 vCPUs (AMD EPYC).", "Together these used 17 vCPU-hours."]}}